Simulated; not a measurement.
{"formula": "Mg4P6N12S", "space_group": "I-43m", "property": "spin–orbit splittings at the band edges", "method": {"name": "r²SCAN with spin–orbit coupling", "program": "dft", "known_error": "In our tests on 11 semiconductors with no atom heavier than tellurium, r²SCAN's split-off energies were typically 5% under the measured ones (in Carrier and Wei, arXiv:cond-mat/0403409), while its gaps are usually too narrow, and its spin splittings have had only one test against measurement (Sakano et al., arXiv:1205.3005)."}, "notes": ["The bands, and so the gap, were made self-consistent with spin–orbit coupling, with no atom moved.", "The remaining notes are on the crystal's structure and ground state.", "The gap in r²SCAN is typically 20 to 30% too narrow, by our tests."], "values": {"r²SCAN_gap_without_the_coupling_eV": 5.52, "r²SCAN_gap_with_the_coupling_eV": 5.52, "valence_top_at": "N", "conduction_bottom_at": "Γ", "valence_spin_splitting_meV": 0, "valence_spin_splitting_coefficient_α_eV_Å": "under 0.05", "conduction_spin_splitting_meV": 0, "conduction_spin_splitting_coefficient_α_eV_Å": "under 0.05"}, "structure": {"cell": {"a": 8.285}, "sites": [["Mg", "8c", 0.1712, 0.1712, 0.1712], ["P", "12d", 0.25, 0.5, 0], ["N", "24g", 0.1427, 0.1427, 0.4173], ["S", "2a", 0, 0, 0]], "relaxed_in": "r²SCAN", "starting_structure": "a measured one from the Crystallography Open Database"}, "ground_state": {"method": "r²SCAN", "program": "dft", "energy_above_hull_meV_per_atom": 0, "magnetic_order": "none"}, "notes_on_the_results": {"notes": ["Without the coupling, neither edge is a threefold level that lies clear of the other bands, so no split-off energy is given.", "Spins at the valence edge: the band's two branches lie within 1 meV of each other. Near N they have no splitting that is linear in k, or one with a coefficient under 0.05 eV Å.", "Spins at the conduction edge: the band's two branches lie within 1 meV of each other. Near Γ they have no splitting that is linear in k, or one with a coefficient under 0.05 eV Å."]}, "run_times": {"this_property": ["r²SCAN+SOC single point with band energies (23 atoms, 32 k-points, with a search for the band edges): 88 s on 16 vCPUs (AMD EPYC)."]}}